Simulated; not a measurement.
{"property": "binding of a point defect to a dislocation", "host": "GaP", "host_structure": "zinc-blende", "dislocation": "perfect 60° dislocation", "burgers_vector": "1/2⟨110⟩, 3.86 Å long", "line": "⟨110⟩", "glide_plane": "{111}", "core": "P core", "form": "glide set, with a 5/7 ring and a single period (rings as seen along the line)", "defect": "Ti in place of Ga", "series": ["Substitutes for Ga, and its vacancy, at the perfect 60° dislocation (P core) in GaP, by defect", "Ti in place of Ga at the dislocations of GaP, by dislocation"], "definition": "The defect's energy in the perfect crystal less that at its best place found at the core, each over the same cell without it, so that a positive value means attraction. The defect is defined by the atoms added and removed, and may take any shape. The main value has the Fermi level at the middle of each method's own gap, and on each side the charge that HSE06 makes stable there, among those found. The cores' own bands keep their filling.", "cell": "A periodic cell of 576 atoms, 15.4 Å long along the line, has two straight dislocations of opposite sign. Each lies 19 Å from the nearest other, and the cell was strained to cancel its mean stress, except along the line. They were begun undissociated, and the cell is too small for widely split partials. The two cores are chemically unlike, and can carry opposite charges, which shifts each one's electrostatic potential. One dislocation takes the defect.", "method": "Plane-wave PAW DFT in our DFT code, at 0 K, with no vibrations or spin–orbit coupling. Every run has a cutoff of 330 eV (the middle of its fade, and below the program's default for many elements) and Gaussian smearing of 0.01 eV. r²SCAN relaxed the structures, at its own lattice. The values in HSE06 and a dielectric-dependent r²SCAN hybrid (10.7% exact exchange, which is 1/ε∞ in r²SCAN) are single points on those. Each supercell's energy follows our DFT code's search for lower electronic states, magnetic ones included. The reference is a perfect supercell of 576 atoms with the same length along the line. Forces are under 0.02 eV/Å, at the k-point (¼, ¼, ¼). Charged cells have Kumagai and Oba's correction, with r²SCAN's static permittivity (a mean of 11.4), and the two cells are aligned by the potential at the atoms farthest from the cores. A charge counts only where our own test finds its carriers bound to the defect, and not spread through the cell or along a core. A carrier that only a hybrid's own relaxation would trap is missed.", "search": "At the core the learned potential PET-MAD made 57 relaxations, from unlike sites and from random leaps. At each charge of the main search another learned potential relaxed 37 starts. DFT relaxed 10 structures: the lowest of those and some sites picked for their strain or bonding, and at other charges its own lowest and some with a bond opened. The perfect crystal was searched likewise, with 3 in DFT.", "known_errors": "This kind of calculation missed its small check against measurements. In Si, r²SCAN binds neutral O 44% and neutral B 90% more strongly than measured, and neutral Au 53% more weakly, though measurements average over sites. A weaker check of sites, mostly against images of nitride alloys, passed with 9 of 10: in eight cases in GaN, AlN and diamond (four from one experiment) r²SCAN puts the solute on the observed side of the core, as its size alone would, and in GaN it picks the dislocation that gathers more Al, but not the one that gathers more Mg. Binding energies in other hosts, and the charge levels, are unchecked. In 15 repeats, a cell with 1.8 times the atoms changed r²SCAN's binding by 0.025 eV (3%) on average, and by up to 0.08 eV (20%) for a charged dopant in GaAs. In 5, a longer line changed it by 0.016 eV (1%) on average. In 29 random cases, two searches from different seeds, one twice as wide and neither with exchanges of atoms, gave main values within 0.05 eV in 25. For a vacancy and an interstitial in SiC they differed by 0.6 and 0.7 eV (19 and 66%). In 6 cases the energy at some charge differed by over 0.1 eV, so the other charges and the levels are less sure. On 67 bindings in 14 semiconductors, r²SCAN in VASP differed by 0.024 eV (2%) on average, and at most by 0.18 eV (43%), for Cu in InP. That leaves out five in which VASP ended in another spin state, and those in which it gave no value. In 58 tests of r²SCAN, PBEsol and RPBE on small cells, these settings gave forces within 0.5% of those at 600 eV with the default cores.", "charge": {"at_the_core": 0, "in_the_perfect_crystal": 0}, "binding_energy_eV": {"r²SCAN": 1.15, "HSE06": 1.13, "dielectric-dependent r²SCAN hybrid": 1.14}, "agreement": "All find attraction. They span 0.02 eV, or 2% of their mean size.", "by_charge": {"+1": {"r²SCAN at the core": "5 P at 2.36–2.60 Å, 0.0 μB", "r²SCAN in the perfect crystal": "4 P at 2.39 Å, 0.0 μB", "binding_eV": {"r²SCAN": 1.32, "HSE06": 1.35}}, "0": {"r²SCAN at the core": "5 P at 2.37–2.62 Å, 1.0 μB", "r²SCAN in the perfect crystal": "4 P at 2.42 Å, 1.0 μB", "binding_eV": {"r²SCAN": 1.15, "HSE06": 1.13}}, "−1": {"r²SCAN at the core": "4 P at 2.47–2.57 Å, 2.0 μB, but not stable while the clean core is neutral, so the core itself may hold these carriers", "r²SCAN in the perfect crystal": "4 P at 2.43–2.44 Å, 2.0 μB"}}, "charge_levels": {"about": "Transitions between the charges that count, in eV above the perfect crystal's valence edge, so with no shallow, hydrogen-like ones. HSE06 has only the charges that r²SCAN makes stable, or nearly so, in or near its gap, at the core or in the crystal. The core's are given only within the window in which the clean core stays neutral, as judged by the clean array's bands and by opening or forming a bond to trap two carriers, with like trials of one. Here it's narrowed by a deeper trap, which separate runs found by relaxing a guest's charged form without the guest.", "r²SCAN": {"crystal's_gap": 1.85, "in_the_perfect_crystal": {"+1/0": 0.57, "0/−1": 1.27}, "window": [0.46, 1.11], "at_the_core": {"+1/0": 0.73}, "binding_eV_with_the_Fermi_level_at_the_window's_ends": [1.32, 1.15]}, "HSE06": {"crystal's_gap": 2.23, "in_the_perfect_crystal": {"+1/0": 0.57, "0/−1": 1.56}, "window": [0.76, 1.51], "at_the_core": {"+1/0": 0.79}, "binding_eV_with_the_Fermi_level_at_the_window's_ends": [1.16, 1.13]}}, "by_place": {"about": "r²SCAN's binding at each unlike place that it relaxed, with the charge 0 there and in the perfect crystal. It leaves out 1 where the defect didn't hold that charge or the other dislocation changed, which may be lower.", "columns": ["x from the core's middle (Å)", "y", "the clean site's volume (% over the crystal's)", "nearest atoms", "binding (eV)"], "rows": [[-1.7, 0.6, -1.5, "5 P at 2.37–2.62 Å", 1.15], [1.0, 3.6, 10.9, "4 P at 2.44–2.55 Å", 0.54], [1.5, -2.3, -6.5, "4 P at 2.39–2.44 Å", 0.27], [-8.0, 10.3, 0.2, "4 P at 2.42–2.43 Å", 0.04, "between the dislocations"]]}, "structures_in_r²SCAN": {"about": "Of the main states. Atoms are given in Å from the guest, with z along the line, and at the core y normal to {111}. The crystal's nearest neighbours are 2.36 Å apart. A Löwdin charge depends on its basis, and suits only a comparison of the two places.", "clean_core": {"period_ang": 3.86, "in_7.71_ang_of_line": {"rings_of_3_4_5_or_7_atoms": {"5": 2, "7": 6}, "atoms_without_their_four_usual_neighbours": {"P bonded to 2 Ga and 1 P": 2, "P bonded to 3 Ga and 1 P": 2}}, "shortest_and_longest_bonds_ang": {"Ga–P": [2.29, 2.52], "P–P": [2.21, 2.21]}, "least_and_greatest_bond_angle_deg": [85, 137]}, "at_the_core": {"ang_from_the_core's_middle": 1.8, "side": "away from the extra half-plane (stretched)", "clean_site's_Voronoi_volume_percent_over_the_crystal's": -1.5, "clean_site's_neighbours": {"P": 4}, "electron's_potential_energy_at_the_clean_site_over_the_far_atoms'_eV": 0.05, "nearest_atoms": "5 P at 2.37–2.62 Å", "ang_off_its_site": 0.31, "host_atoms_that_moved_over_0.3_bonds": 0, "Lowdin_charge_e": 0.83, "moment_added_to_the_cell_muB": 1.0, "guest's_Hirshfeld_moment_muB": 0.77, "atoms": ["Ti 0.00 0.00 0.00", "P 0.73 -0.90 2.06", "P 0.47 -1.08 -2.08", "P 0.42 2.45 0.09", "P 2.27 -0.88 -0.88", "P -2.52 -0.71 -0.09", "Ga -0.03 -3.16 1.60", "Ga -0.78 3.22 -1.85", "Ga -0.77 3.26 1.98", "Ga -0.30 0.09 3.89", "Ga -0.38 0.06 -3.94", "Ga -3.58 0.15 1.83", "Ga -0.05 -3.34 -2.31", "Ga -3.65 0.15 -1.94", "P 0.88 -4.09 -0.36", "P 2.58 -0.94 3.19", "Ga 2.76 3.18 0.21"]}, "in_the_perfect_crystal": {"nearest_atoms": "4 P at 2.42 Å", "ang_off_its_site": 0.0, "host_atoms_that_moved_over_0.3_bonds": 0, "Lowdin_charge_e": 0.92, "moment_added_to_the_cell_muB": 1.0, "guest's_Hirshfeld_moment_muB": 0.82, "relaxation_volume_from_the_cell's_pressure_ang3": 5.9, "atoms": ["Ti 0.00 0.00 0.00", "P -0.02 2.42 0.00", "P 1.16 -0.82 -1.97", "P 1.16 -0.82 1.97", "P -2.29 -0.79 0.00", "Ga 0.00 0.00 3.86", "Ga 0.00 0.00 -3.86", "Ga 2.23 3.15 0.00", "Ga -2.23 -3.16 0.00", "Ga -1.13 3.18 -1.94", "Ga -1.13 3.18 1.94", "Ga -3.37 0.00 -1.94", "Ga -3.37 0.00 1.94", "Ga 3.37 -0.01 -1.94", "Ga 3.37 -0.01 1.94", "Ga 1.13 -3.17 1.94", "Ga 1.13 -3.17 -1.94"]}}, "run_times": ["r²SCAN relaxation of the host alone in the dipole's cell, with a search for lower electronic states, in our DFT code (576 atoms): 45 s on one H100.", "a search of a defect's sites and shapes, with the learned potential PET-MAD, 2 runs (576 atoms): 205 to 329 s each on 16 vCPUs (AMD EPYC 9755).", "r²SCAN relaxation of the defect in the dipole's cell, with a search for lower electronic states, in our DFT code, 10 runs (576 atoms): 89 to 205 s each on one H100.", "relaxations with a learned potential, and not DFT, 6 runs (576 atoms): 4 to 8 s each on one shared H100.", "r²SCAN relaxation of the host after the guest has left, in the dipole's cell, with a search for lower electronic states, in our DFT code, 4 runs (576 atoms): 44 to 64 s each on one H100.", "HSE06 single point of the defect in the dipole's cell, with a search for lower electronic states, in our DFT code, 3 runs (576 atoms): 141 to 238 s each on one H100.", "HSE06 single point of the host alone in the dipole's cell, with a search for lower electronic states, in our DFT code (576 atoms): 85 s on one H100.", "r²SCAN relaxation of carriers that the clean core traps, in the dipole's cell, with a search for lower electronic states, in our DFT code, 8 runs (576 atoms): 46 to 149 s each on one H100.", "HSE06 single point of carriers that the clean core traps, in the dipole's cell, with a search for lower electronic states, in our DFT code, 2 runs (576 atoms): 87 to 97 s each on one H100.", "dielectric-dependent r²SCAN hybrid single point of the defect in the dipole's cell, with a search for lower electronic states, in our DFT code (576 atoms): 212 s on one H100.", "dielectric-dependent r²SCAN hybrid single point of the host alone in the dipole's cell, with a search for lower electronic states, in our DFT code (576 atoms): 116 s on one H100.", "r²SCAN relaxation of the host alone in the perfect supercell, with a search for lower electronic states, in our DFT code (576 atoms): 35 s on one H200.", "r²SCAN relaxation of the defect in the perfect supercell, with a search for lower electronic states, in our DFT code, 3 runs (576 atoms): 80 to 112 s each on one H100.", "HSE06 single point of the defect in the perfect supercell, with a search for lower electronic states, in our DFT code, 3 runs (576 atoms): 114 to 627 s each on one H100.", "HSE06 single point of the host alone in the perfect supercell, with a search for lower electronic states, in our DFT code (576 atoms): 79 s on one H200.", "dielectric-dependent r²SCAN hybrid single point of the defect in the perfect supercell, with a search for lower electronic states, in our DFT code (576 atoms): 285 s on one H100.", "dielectric-dependent r²SCAN hybrid single point of the host alone in the perfect supercell, with a search for lower electronic states, in our DFT code (576 atoms): 112 s on one H200."]}